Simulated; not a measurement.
{"formula": "La4O4ICl3", "space_group": "P4mm", "property": "relaxed structure and formation energy", "method": {"name": "r²SCAN+rVV10", "program": "dft"}, "notes": ["A learned potential took the relaxation's first steps, and DFT finished it. No distortion of lower symmetry was looked for, except any that an order of spins or orbitals brings, so the crystal may be unstable against one.", "The values with spin–orbit coupling rest on a further run, with no atom moved. All the others leave it out.", "The hull is built from a list of measured and predicted phases of these elements, in the same method. Most of those were relaxed by a learned potential and then loosely by DFT, which in a few left the potential's cell as it was.", "A label such as La1 counts that element's sites, in the structure's order.", "Our list of phases has no other structure of this formula, so none was compared.", "The gap in r²SCAN+rVV10 is typically 20 to 30% too narrow, by our tests.", "With spin–orbit coupling a gap in r²SCAN+rVV10 is usually too narrow, so it needn't be nearer the real one than the gap without."], "structure": {"cell": {"a": 4.109, "c": 14.913}, "sites": [["La", "1a", 0, 0, 0], ["La", "1a", 0, 0, 0.4616], ["La", "1b", 0.5, 0.5, 0.162], ["La", "1b", 0.5, 0.5, 0.6236], ["O", "2c", 0.5, 0, 0.0826], ["O", "2c", 0.5, 0, 0.5443], ["I", "1a", 0, 0, 0.7499], ["Cl", "1a", 0, 0, 0.2542], ["Cl", "1b", 0.5, 0.5, 0.3753], ["Cl", "1b", 0.5, 0.5, 0.9127]], "relaxed_in": "r²SCAN+rVV10", "before_relaxation": {"source": "a calculated one, made by putting other elements into a structure from the Materials Project or the Crystallography Open Database and relaxing it with the learned potential PET-OMat", "space_group": "P4mm", "cell": {"a": 4.124, "c": 15.456}, "sites": [["La", "1a", 0, 0, 0], ["La", "1a", 0, 0, 0.452], ["La", "1b", 0.5, 0.5, 0.1569], ["La", "1b", 0.5, 0.5, 0.6089], ["O", "2c", 0.5, 0, 0.0793], ["O", "2c", 0.5, 0, 0.5318], ["I", "1a", 0, 0, 0.7343], ["Cl", "1a", 0, 0, 0.2476], ["Cl", "1b", 0.5, 0.5, 0.366], ["Cl", "1b", 0.5, 0.5, 0.9118]]}}, "values": {"formation_energy_eV_per_atom": -3.452, "energy_above_hull_meV_per_atom": 12, "cohesive_energy_eV_per_atom": 6.26, "band_gap_eV": 3.89, "gap_is_direct": true, "least_direct_gap_eV": 3.89, "density_g_per_cm3": 5.62, "volume_Å3_per_atom": 20.99, "magnetic_order": "none", "formation_energy_with_spin_orbit_eV_per_atom": -3.45, "band_gap_with_spin_orbit_eV": 3.6, "least_direct_gap_with_spin_orbit_eV": 3.6, "dimensions_of_bonding": 3, "is_polar": true, "nearest_neighbours_Å": {"La–O": 2.37, "La–Cl": 3.09, "La–I": 3.46}, "neighbours": {"La1": "4 O at 2.40 Å, 4 Cl at 3.18 Å and 1 I at 3.73 Å [1 more Cl at 3.79 Å]", "La2": "4 O at 2.40 Å and 5 Cl (1 at 3.09 and 4 at 3.18 Å)", "La3": "4 O at 2.37 Å and 5 Cl (1 at 3.18 and 4 at 3.21 Å) [1 more Cl at 3.72 Å]", "La4": "4 O at 2.37 Å and 4 I at 3.46 Å [LaO₄I₄ square antiprism]", "O1 and O2": "4 La at 2.37 to 2.40 Å", "I": "5 La (4 at 3.46 and 1 at 3.73 Å)", "Cl1 and Cl2": "5 La at 3.09 to 3.21 Å", "Cl3": "4 La at 3.18 Å"}, "shortest_distances_of_other_pairs_Å": {"La–La": 3.78}, "lowest_mixture_of_other_formulas": [{"formula": "LaOCl", "space_group": "P4/nmm", "share_of_atoms": 0.75, "formation_energy_eV_per_atom": -3.585, "structure_is_from": "the Materials Project"}, {"formula": "LaOI", "space_group": "P4/nmm", "share_of_atoms": 0.25, "formation_energy_eV_per_atom": -3.103, "structure_is_from": "the Materials Project"}], "energy_above_that_mixture_meV_per_atom": 12}, "notes_on_the_results": {"notes": ["Through its 4 O, 1 I and 4 Cl, La1 shares faces with 4 La, edges with 4 La, and corners with 8 La. Through their 4 O and 5 Cl, La2 and La3 each share faces with 4 La, edges with 8 La, and corners with 4 La. Through its 4 O and 4 I, La4 shares faces with 4 La, edges with 4 La, and corners with 8 La.", "The crystal's strongest bonds, judged by their lengths, formed layers before its relaxation, and now form a three-dimensional network. A bond that joins them, La–I, has shortened from 4.11 to 3.73 Å.", "The formation energy is relative to double hcp La, O₂ molecules, solid I₂ and Cl₂ molecules.", "No moments survive from a start with parallel spins.", "The band gap is direct, at Γ."], "on_the_method": {"known_error": "On compounds with a large volume per atom in our tests, it missed measured formation enthalpies by 0.06 eV per atom and volumes by 1.7% on average. Its competing phases and elements may have used any of our builds. Put on one zero, their energies agreed within 0.13 meV per atom in nine of ten, but about one magnetic run in fifty ended in another state."}}, "run_times": {"relaxation_and_ground_state": ["The learned potential PET-MAD, first guess at the structure, which DFT may not use (12 atoms): 10 s on 4 vCPUs (Intel Xeon).", "r²SCAN+rVV10 single point, 2 runs (12 atoms, 32 k-points): 8 s and 15 s (spin-polarised) on 4 vCPUs (Intel Xeon 6975P-C).", "r²SCAN+rVV10 single point (12 atoms, 243 k-points): 3 s on one H100 GPU.", "r²SCAN+rVV10 relaxation (12 atoms, 32 k-points, 5 steps): 11 s on 16 vCPUs (AMD EPYC).", "r²SCAN+rVV10 single point with band energies (12 atoms, 32 k-points, bands at 42 k-points): 3 s on one H100 GPU.", "r²SCAN+rVV10 single point with band energies (12 atoms, 32 k-points, bands at 3 k-points): 32 s on 4 vCPUs (AMD EPYC 7R43).", "r²SCAN+rVV10+SOC single point with band energies (12 atoms, 32 k-points, bands at 8 k-points): 3 s on one H100 GPU.", "r²SCAN+rVV10+SOC single point with band energies (12 atoms, 32 k-points, with a search for the band edges over many further k-points): 24 s on 16 vCPUs (Intel Xeon).", "Together these used 14 vCPU-minutes and 9 s of an H100."]}}